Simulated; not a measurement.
{"formula": "Mg6HfO8", "space_group": "Fm-3m", "property": "spin–orbit splittings at the band edges", "method": {"name": "r²SCAN with spin–orbit coupling", "program": "dft", "known_error": "In our tests on 11 semiconductors with no atom heavier than tellurium, r²SCAN's split-off energies were typically 5% under the measured ones (in Carrier and Wei, arXiv:cond-mat/0403409), while its gaps are usually too narrow, and its spin splittings have had only one test against measurement (Sakano et al., arXiv:1205.3005)."}, "notes": ["The bands, and so the gap, were made self-consistent with spin–orbit coupling, with no atom moved.", "The crystal has an inversion, which with time reversal keeps every level twofold, so no band's spins are split.", "The remaining notes are on the crystal's structure and ground state.", "The gap in r²SCAN is typically 20 to 30% too narrow, by our tests."], "structure": {"cell": {"a": 8.563}, "sites": [["Mg", "24d", 0, 0.25, 0.25], ["Hf", "4a", 0, 0, 0], ["O", "8c", 0.25, 0.25, 0.25], ["O", "24e", 0.2393, 0, 0]], "relaxed_in": "r²SCAN", "starting_structure": "a guess, made by putting other elements into a structure that a learned potential had relaxed, and scaling its cell"}, "values": {"r²SCAN_gap_without_the_coupling_eV": 5.29, "r²SCAN_gap_with_the_coupling_eV": 5.25, "valence_top_at": "L", "conduction_bottom_at": "Γ", "valence_spin_splitting_meV": 0, "valence_spin_splitting_coefficient_α_eV_Å": 0, "conduction_spin_splitting_meV": 0, "conduction_spin_splitting_coefficient_α_eV_Å": 0}, "ground_state": {"method": "r²SCAN", "program": "dft", "energy_above_hull_meV_per_atom": 120, "magnetic_order": "none"}, "notes_on_the_results": {"notes": ["Without the coupling, neither edge is a threefold level that lies clear of the other bands, so no split-off energy is given."]}, "run_times": {"this_property": ["r²SCAN+SOC single point with band energies (15 atoms, 4×4×4 k-mesh, with a search for the band edges over many further k-points): 9 s on 16 vCPUs (AMD EPYC)."]}}